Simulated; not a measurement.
{"formula": "Ba6CuAg2", "space_group": "P2_1/c", "property": "Bader charges", "method": {"name": "r²SCAN, with Bader's analysis of the density", "program": "our DFT code", "known_error": "In our tests on over 100 crystals, our DFT code's and VASP's mean charges of an element differed by 0.01 e in the median, and by about 0.3 e at most, in perchlorates, where our DFT code's match a calculation with all the electrons."}, "notes": ["Sites are numbered by element in the order of the structure's list, and are given only where an element's atoms differ by 0.05 e or more.", "A Bader charge is not an oxidation state: in a salt it's usually smaller, and in an alloy it also counts how the atoms share the space.", "Our own script averages the atoms' charges, and gives any maximum of the density on a bond between two like atoms of a non-metal or metalloid to those atoms.", "Electrons between the atoms, as in an electride, count as an atom's unless the density has a maximum there."], "caution": "The crystal's structure or ground state is in some doubt; see the notes after the results.", "values": {"mean_charges_e": {"Ba": 0.78, "Cu": -1.45, "Ag": -1.62}, "charges_of_unlike_sites_e": {"Ba1": 0.79, "Ba2": 0.81, "Ba3": 0.74}, "mean_basin_volumes_Å3": {"Ba": 44.3, "Cu": 39.8, "Ag": 53.5}}, "structure": {"cell": {"a": 8.004, "b": 8.786, "c": 13.964, "beta": 122.83}, "sites": [["Ba", "4e", 0.1057, 0.1794, 0.4342], ["Ba", "4e", 0.2562, 0.6683, 0.4271], ["Ba", "4e", 0.399, 0.0366, 0.2514], ["Cu", "2a", 0, 0, 0], ["Ag", "4e", 0.1873, 0.1196, 0.7402]], "relaxed_in": "r²SCAN", "starting_structure": "a calculated one from the Alexandria database"}, "ground_state": {"method": "r²SCAN", "program": "our DFT code", "energy_above_hull_meV_per_atom": 36, "magnetic_order": "ferromagnetic", "kind_of_order_is_decided_in_this_method": false}, "notes_on_the_results": {"notes": ["The remaining notes are on the crystal's structure and ground state.", "The magnetic order is undecided, since a rougher run with opposed spins, which are slight within the atomic spheres, ended near or below parallel spins and wasn't followed up. DFT often gives a metal weak moments that the real one lacks, so this one's may not be real."]}, "run_times": {"this_property": ["Our DFT code, r²SCAN single point with Bader charges (18 atoms, 120 k-points, spin-polarised): 4.0 min on 16 vCPUs (AMD EPYC)."]}}